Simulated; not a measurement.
{"material": "amorphous Al₀.₉Sc₀.₁O₁.₅ on GaN", "family": "amorphous insulators on GaN and silicon carbide", "design": {"channel": "GaN", "host": "Al", "guest": "Sc", "share": 0.1, "nitrogen": 0}, "what": "one periodic stack of amorphous Al₀.₉Sc₀.₁O₁.₅ and GaN(0001), with two interfaces", "formula": "Al45Ga120Sc5H18N120O84", "method": "Quenched from the melt with the learned potential PET-MAD, and partly relaxed in r²SCAN with the channel's inner planes held. The barriers use this stack's line-up, HSE06 edges for the channel, and dielectric-dependent PBE0 edges for the vibrating glass. The channel is two mirrored halves, whose backs are capped with hydrogen and face each other across a gap.", "check_against_measurements": {"summary": "Barriers for holes were compared with 18 photoemission values from three groups, mostly of simple oxides on GaN. A change of insulator within one group's values was 0.63 eV off, against 1.03 eV for predicting no change, but among the metal oxides alone it was hardly better than predicting no change. Barriers for electrons failed the same check (1.6 eV off, no better than no change), and oxynitrides, the interface's own dipole and the other properties are unchecked.", "properties": {"barrier for holes": {"bar": "missed, with an error in a change of 0.63 eV, where 0.5 was allowed and predicting no change gives 1.03", "least_change_taken_as_resolved": "0.65 eV"}}, "failed": {"barrier for electrons": "an error in a change of 1.63 eV, against a bar of 0.50 and 1.60 for predicting no change"}}, "known_limit": "Against 12 measured cases on GaN and SiC, ten of this method's conduction edges were within about 0.8 eV, as often high as low. MgO's was about 3 eV too low, and that of an oxide of Al and Ti 1.5 eV too high. So a change in the barrier for electrons between insulators was no better than predicting none.", "caveats": ["By our own rule, a cell is partly crystallised if its cations' strongest Bragg peak is over half a perfect crystal's. Glassy ones have 0.15 to 0.4 of it, and some lie between.", "The hybrid's gaps of these glasses can miss those of real films by about 2 eV either way. Silica's is 9.9 eV against a measured 8.9 (Afanas'ev and Stesmans, 2000), and MgO's barriers on GaN are 2.3 eV for holes and 0.1 for electrons, against a measured 1.2 and 2.8 (Supardan and colleagues, 2019)."], "against_photoemission": "This very pair wasn't compared. In the check's Al₂O₃ on GaN, the insulator's conduction edge over the channel's valence edge is 0.13 eV above the median of 3 series of measurements (whose values span 0.8 eV), and the barrier for holes is within 0.1 eV of the median of 2 series of measurements (whose values span 0.8 eV). This design may miss by another amount.", "quench_ps": 13.8, "partly_crystallised": false, "strongest_bragg_peak_of_the_cations": 0.209, "barriers_ev": {"electrons": 2.074, "holes": 1.773}, "r2scan_gap_at_one_k_point_ev": 2.383, "largest_force_left_ev_angstrom": 0.065, "structure_from_learned_potential": {"lattice_angstrom": [[9.567, 5.524, 0.0], [-9.567, 5.524, 0.0], [0.0, 0.0, 46.049]], "sites_fractional": [["Ga", 0.0072, 0.498, 0.6084], ["Ga", 0.1617, 0.8246, 0.6091], ["Ga", 0.0006, 0.9964, 0.6099], ["Ga", 0.1686, 0.3244, 0.609], ["Ga", 0.3367, 0.6664, 0.6082], ["Ga", 0.3319, 0.1633, 0.6086], ["Ga", 0.5056, 0.5025, 0.6095], ["Ga", 0.6646, 0.8288, 0.6114], ["Ga", 0.5047, 0.9989, 0.6081], ["Ga", 0.6649, 0.3262, 0.6107], ["Ga", 0.8341, 0.6681, 0.6078], ["Ga", 0.8328, 0.1645, 0.6077], ["N", 0.1695, 0.6648, 0.594], ["N", 0.3329, 0.9949, 0.5969], ["N", 0.1666, 0.1601, 0.5944], ["N", 0.3339, 0.4956, 0.5965], ["N", 0.5035, 0.832, 0.5946], ["N", 0.5012, 0.332, 0.5962], ["N", 0.6671, 0.667, 0.5944], ["N", 0.8325, 0.9957, 0.5969], ["N", 0.6685, 0.1664, 0.5941], ["N", 0.8343, 0.4961, 0.5977], ["N", 0.0021, 0.8329, 0.5943], ["N", 0.0026, 0.3285, 0.5947], ["Ga", 0.1672, 0.6667, 0.5524], ["Ga", 0.333, 0.9989, 0.5534], ["Ga", 0.1663, 0.1656, 0.5525], ["Ga", 0.3334, 0.4993, 0.5533], ["Ga", 0.5011, 0.8332, 0.5527], ["Ga", 0.5005, 0.3335, 0.5533], ["Ga", 0.6664, 0.6673, 0.5527], ["Ga", 0.8329, 0.9985, 0.5536], ["Ga", 0.667, 0.167, 0.5524], ["Ga", 0.8332, 0.4991, 0.5537], ["Ga", 0.0006, 0.8338, 0.5526], ["Ga", 0.0006, 0.3327, 0.5527], ["N", 0.0, 0.5, 0.539], ["N", 0.1667, 0.8333, 0.539], ["N", 0.0, 0.0, 0.539], ["N", 0.1667, 0.3333, 0.539], ["N", 0.3333, 0.6667, 0.539], ["N", 0.3333, 0.1667, 0.539], ["N", 0.5, 0.5, 0.539], ["N", 0.6667, 0.8333, 0.539], ["N", 0.5, 0.0, 0.539], ["N", 0.6667, 0.3333, 0.539], ["N", 0.8333, 0.6667, 0.539], ["N", 0.8333, 0.1667, 0.539], ["Ga", 0.0, 0.5, 0.4965], ["Ga", 0.1667, 0.8333, 0.4965], ["Ga", 0.0, 0.0, 0.4965], ["Ga", 0.1667, 0.3333, 0.4965], ["Ga", 0.3333, 0.6667, 0.4965], ["Ga", 0.3333, 0.1667, 0.4965], ["Ga", 0.5, 0.5, 0.4965], ["Ga", 0.6667, 0.8333, 0.4965], ["Ga", 0.5, 0.0, 0.4965], ["Ga", 0.6667, 0.3333, 0.4965], ["Ga", 0.8333, 0.6667, 0.4965], ["Ga", 0.8333, 0.1667, 0.4965], ["N", 0.1667, 0.6667, 0.4826], ["N", 0.3333, 1.0, 0.4826], ["N", 0.1667, 0.1667, 0.4826], ["N", 0.3333, 0.5, 0.4826], ["N", 0.5, 0.8333, 0.4826], ["N", 0.5, 0.3333, 0.4826], ["N", 0.6667, 0.6667, 0.4826], ["N", 0.8333, 1.0, 0.4826], ["N", 0.6667, 0.1667, 0.4826], ["N", 0.8333, 0.5, 0.4826], ["N", 0.0, 0.8333, 0.4826], ["N", 1.0, 0.3333, 0.4826], ["Ga", 0.1667, 0.6667, 0.4401], ["Ga", 0.3333, 1.0, 0.4401], ["Ga", 0.1667, 0.1667, 0.4401], ["Ga", 0.3333, 0.5, 0.4401], ["Ga", 0.5, 0.8333, 0.4401], ["Ga", 0.5, 0.3333, 0.4401], ["Ga", 0.6667, 0.6667, 0.4401], ["Ga", 0.8333, 1.0, 0.4401], ["Ga", 0.6667, 0.1667, 0.4401], ["Ga", 0.8333, 0.5, 0.4401], ["Ga", 0.0, 0.8333, 0.4401], ["Ga", 1.0, 0.3333, 0.4401], ["N", 0.0, 0.5, 0.4262], ["N", 0.1667, 0.8333, 0.4262], ["N", 0.0, 0.0, 0.4262], ["N", 0.1667, 0.3333, 0.4262], ["N", 0.3333, 0.6667, 0.4262], ["N", 0.3333, 0.1667, 0.4262], ["N", 0.5, 0.5, 0.4262], ["N", 0.6667, 0.8333, 0.4262], ["N", 0.5, 0.0, 0.4262], ["N", 0.6667, 0.3333, 0.4262], ["N", 0.8333, 0.6667, 0.4262], ["N", 0.8333, 0.1667, 0.4262], ["Ga", 0.0, 0.5, 0.3837], ["Ga", 0.1667, 0.8333, 0.3837], ["Ga", 0.0, 0.0, 0.3837], ["Ga", 0.1667, 0.3333, 0.3837], ["Ga", 0.3333, 0.6667, 0.3837], ["Ga", 0.3333, 0.1667, 0.3837], ["Ga", 0.5, 0.5, 0.3837], ["Ga", 0.6667, 0.8333, 0.3837], ["Ga", 0.5, 0.0, 0.3837], ["Ga", 0.6667, 0.3333, 0.3837], ["Ga", 0.8333, 0.6667, 0.3837], ["Ga", 0.8333, 0.1667, 0.3837], ["N", 0.1667, 0.6667, 0.3698], ["N", 0.3333, 1.0, 0.3698], ["N", 0.1667, 0.1667, 0.3698], ["N", 0.3333, 0.5, 0.3698], ["N", 0.5, 0.8333, 0.3698], ["N", 0.5, 0.3333, 0.3698], ["N", 0.6667, 0.6667, 0.3698], ["N", 0.8333, 1.0, 0.3698], ["N", 0.6667, 0.1667, 0.3698], ["N", 0.8333, 0.5, 0.3698], ["N", 0.0, 0.8333, 0.3698], ["N", 1.0, 0.3333, 0.3698], ["H", 0.3333, 1.0, 0.3476], ["H", 0.1667, 0.1667, 0.3476], ["H", 0.3333, 0.5, 0.3476], ["H", 0.5, 0.8333, 0.3476], ["H", 0.6667, 0.6667, 0.3476], ["H", 0.6667, 0.1667, 0.3476], ["H", 0.8333, 0.5, 0.3476], ["H", 0.0, 0.8333, 0.3476], ["H", 1.0, 0.3333, 0.3476], ["Ga", 0.0045, 0.5, 0.0072], ["Ga", 0.173, 0.8389, 0.9998], ["Ga", 0.0078, 0.0015, 0.0002], ["Ga", 0.1749, 0.3361, 0.9987], ["Ga", 0.3409, 0.6706, 0.9989], ["Ga", 0.3373, 0.1659, 0.9996], ["Ga", 0.4998, 0.5035, 0.0018], ["Ga", 0.6683, 0.8311, 0.9994], ["Ga", 0.5102, 0.0047, 0.002], ["Ga", 0.6683, 0.3414, 0.9993], ["Ga", 0.8417, 0.6692, 0.9991], ["Ga", 0.8363, 0.1672, 0.9983], ["N", 0.1725, 0.6697, 0.0128], ["N", 0.3391, 0.0021, 0.0145], ["N", 0.1733, 0.1694, 0.0143], ["N", 0.333, 0.5046, 0.0144], ["N", 0.5049, 0.8323, 0.0149], ["N", 0.4986, 0.3348, 0.0148], ["N", 0.6727, 0.6661, 0.0139], ["N", 0.8357, 0.9994, 0.0127], ["N", 0.6759, 0.1768, 0.0132], ["N", 0.8399, 0.504, 0.0143], ["N", 0.007, 0.8355, 0.0144], ["N", 0.0036, 0.3324, 0.0138], ["Ga", 0.1696, 0.6691, 0.0567], ["Ga", 0.334, 0.0011, 0.0565], ["Ga", 0.1682, 0.1672, 0.0561], ["Ga", 0.3328, 0.5004, 0.0564], ["Ga", 0.5009, 0.8326, 0.0566], ["Ga", 0.4991, 0.333, 0.0564], ["Ga", 0.6676, 0.6668, 0.0562], ["Ga", 0.8333, 0.9994, 0.0556], ["Ga", 0.6686, 0.1687, 0.0559], ["Ga", 0.8323, 0.5006, 0.057], ["Ga", 0.0009, 0.8339, 0.0563], ["Ga", 0.0004, 0.331, 0.0567], ["N", 0.0, 0.5, 0.0703], ["N", 0.1667, 0.8333, 0.0703], ["N", 0.0, 0.0, 0.0703], ["N", 0.1667, 0.3333, 0.0703], ["N", 0.3333, 0.6667, 0.0703], ["N", 0.3333, 0.1667, 0.0703], ["N", 0.5, 0.5, 0.0703], ["N", 0.6667, 0.8333, 0.0703], ["N", 0.5, 0.0, 0.0703], ["N", 0.6667, 0.3333, 0.0703], ["N", 0.8333, 0.6667, 0.0703], ["N", 0.8333, 0.1667, 0.0703], ["Ga", 0.0, 0.5, 0.1128], ["Ga", 0.1667, 0.8333, 0.1128], ["Ga", 0.0, 0.0, 0.1128], ["Ga", 0.1667, 0.3333, 0.1128], ["Ga", 0.3333, 0.6667, 0.1128], ["Ga", 0.3333, 0.1667, 0.1128], ["Ga", 0.5, 0.5, 0.1128], ["Ga", 0.6667, 0.8333, 0.1128], ["Ga", 0.5, 0.0, 0.1128], ["Ga", 0.6667, 0.3333, 0.1128], ["Ga", 0.8333, 0.6667, 0.1128], ["Ga", 0.8333, 0.1667, 0.1128], ["N", 0.1667, 0.6667, 0.1267], ["N", 0.3333, 1.0, 0.1267], ["N", 0.1667, 0.1667, 0.1267], ["N", 0.3333, 0.5, 0.1267], ["N", 0.5, 0.8333, 0.1267], ["N", 0.5, 0.3333, 0.1267], ["N", 0.6667, 0.6667, 0.1267], ["N", 0.8333, 1.0, 0.1267], ["N", 0.6667, 0.1667, 0.1267], ["N", 0.8333, 0.5, 0.1267], ["N", 0.0, 0.8333, 0.1267], ["N", 1.0, 0.3333, 0.1267], ["Ga", 0.1667, 0.6667, 0.1692], ["Ga", 0.3333, 1.0, 0.1692], ["Ga", 0.1667, 0.1667, 0.1692], ["Ga", 0.3333, 0.5, 0.1692], ["Ga", 0.5, 0.8333, 0.1692], ["Ga", 0.5, 0.3333, 0.1692], ["Ga", 0.6667, 0.6667, 0.1692], ["Ga", 0.8333, 1.0, 0.1692], ["Ga", 0.6667, 0.1667, 0.1692], ["Ga", 0.8333, 0.5, 0.1692], ["Ga", 0.0, 0.8333, 0.1692], ["Ga", 1.0, 0.3333, 0.1692], ["N", 0.0, 0.5, 0.1831], ["N", 0.1667, 0.8333, 0.1831], ["N", 0.0, 0.0, 0.1831], ["N", 0.1667, 0.3333, 0.1831], ["N", 0.3333, 0.6667, 0.1831], ["N", 0.3333, 0.1667, 0.1831], ["N", 0.5, 0.5, 0.1831], ["N", 0.6667, 0.8333, 0.1831], ["N", 0.5, 0.0, 0.1831], ["N", 0.6667, 0.3333, 0.1831], ["N", 0.8333, 0.6667, 0.1831], ["N", 0.8333, 0.1667, 0.1831], ["Ga", 0.0, 0.5, 0.2256], ["Ga", 0.1667, 0.8333, 0.2256], ["Ga", 0.0, 0.0, 0.2256], ["Ga", 0.1667, 0.3333, 0.2256], ["Ga", 0.3333, 0.6667, 0.2256], ["Ga", 0.3333, 0.1667, 0.2256], ["Ga", 0.5, 0.5, 0.2256], ["Ga", 0.6667, 0.8333, 0.2256], ["Ga", 0.5, 0.0, 0.2256], ["Ga", 0.6667, 0.3333, 0.2256], ["Ga", 0.8333, 0.6667, 0.2256], ["Ga", 0.8333, 0.1667, 0.2256], ["N", 0.1667, 0.6667, 0.2395], ["N", 0.3333, 1.0, 0.2395], ["N", 0.1667, 0.1667, 0.2395], ["N", 0.3333, 0.5, 0.2395], ["N", 0.5, 0.8333, 0.2395], ["N", 0.5, 0.3333, 0.2395], ["N", 0.6667, 0.6667, 0.2395], ["N", 0.8333, 1.0, 0.2395], ["N", 0.6667, 0.1667, 0.2395], ["N", 0.8333, 0.5, 0.2395], ["N", 0.0, 0.8333, 0.2395], ["N", 1.0, 0.3333, 0.2395], ["H", 0.3333, 1.0, 0.2617], ["H", 0.1667, 0.1667, 0.2617], ["H", 0.3333, 0.5, 0.2617], ["H", 0.5, 0.8333, 0.2617], ["H", 0.6667, 0.6667, 0.2617], ["H", 0.6667, 0.1667, 0.2617], ["H", 0.8333, 0.5, 0.2617], ["H", 0.0, 0.8333, 0.2617], ["H", 1.0, 0.3333, 0.2617], ["O", 0.6123, 0.6031, 0.9203], ["O", 0.5193, 0.9853, 0.9639], ["O", 0.1707, 0.9052, 0.7947], ["O", 0.9547, 0.5019, 0.8562], ["O", 0.6345, 0.9831, 0.6944], ["O", 0.8432, 0.1974, 0.6481], ["O", 0.7698, 0.9918, 0.7583], ["Al", 0.4455, 0.4944, 0.6814], ["Al", 0.799, 0.3827, 0.8777], ["O", 0.7289, 0.2591, 0.8472], ["Al", 0.5034, 0.3676, 0.9496], ["O", 0.6624, 0.4046, 0.9637], ["Al", 0.0336, 0.1646, 0.9467], ["O", 0.7304, 0.8339, 0.8662], ["O", 0.1564, 0.47, 0.7425], ["O", 0.6384, 0.8108, 0.6523], ["Al", 0.169, 0.0806, 0.8702], ["O", 0.1073, 0.7638, 0.6478], ["O", 0.3566, 0.2127, 0.7898], ["Al", 0.1301, 0.5545, 0.8327], ["Al", 0.7531, 0.1619, 0.7728], ["Al", 0.8758, 0.8723, 0.8416], ["Al", 0.4793, 0.2382, 0.6695], ["Al", 0.2919, 0.9485, 0.7071], ["O", 0.7482, 0.2673, 0.7005], ["Sc", 0.9431, 0.4183, 0.7206], ["O", 0.4423, 0.0184, 0.8154], ["Al", 0.1792, 0.6656, 0.6649], ["O", 0.5078, 0.9755, 0.8632], ["O", 0.744, 0.5502, 0.794], ["O", 0.5464, 0.0061, 0.647], ["O", 0.4575, 0.1172, 0.6987], ["O", 0.4674, 0.3552, 0.6928], ["O", 0.094, 0.5958, 0.699], ["Al", 0.0683, 0.2207, 0.8222], ["Al", 0.0855, 0.4075, 0.7789], ["Al", 0.8522, 0.9702, 0.8941], ["Al", 0.859, 0.3796, 0.8208], ["Al", 0.535, 0.9379, 0.899], ["O", 0.2697, 0.0517, 0.7385], ["O", 0.1985, 0.2375, 0.85], ["O", 0.8785, 0.7091, 0.9604], ["Sc", 0.3764, 0.253, 0.731], ["O", 0.945, 0.7559, 0.8401], ["O", 0.9901, 0.5445, 0.8034], ["Al", 0.8531, 0.6837, 0.7311], ["Al", 0.0211, 0.6886, 0.865], ["O", 0.2654, 0.0258, 0.8478], ["Al", 0.1754, 0.3655, 0.7135], ["O", 0.48, 0.3094, 0.9122], ["O", 0.6489, 0.7802, 0.9599], ["O", 0.1397, 0.2746, 0.6487], ["O", 0.4896, 0.7657, 0.7333], ["Al", 0.0153, 0.3211, 0.66], ["Al", 0.7204, 0.4222, 0.7677], ["Al", 0.5272, 0.6252, 0.7387], ["O", 0.2113, 0.4911, 0.8554], ["O", 0.5231, 0.6629, 0.7801], ["O", 0.3797, 0.1858, 0.9593], ["O", 0.1895, 0.7364, 0.8463], ["Al", 0.5812, 0.4744, 0.8935], ["O", 0.4086, 0.9747, 0.9159], ["O", 0.1987, 0.2213, 0.7055], ["O", 0.3097, 0.5123, 0.6959], ["Al", 0.3105, 0.0626, 0.8086], ["O", 0.2366, 0.8181, 0.738], ["Al", 0.3631, 0.863, 0.9486], ["O", 0.9699, 0.1463, 0.9109], ["O", 0.3615, 0.6977, 0.9572], ["O", 0.1537, 0.2904, 0.7879], ["Al", 0.4029, 0.626, 0.8081], ["O", 0.5394, 0.5329, 0.6488], ["Al", 0.7011, 0.7003, 0.6696], ["O", 0.8695, 0.1654, 0.959], ["O", 0.7129, 0.0593, 0.807], ["Al", 0.0019, 0.8287, 0.6672], ["Al", 0.1648, 0.124, 0.6711], ["Al", 0.4986, 0.8518, 0.6677], ["O", 0.8358, 0.7139, 0.6457], ["O", 0.7006, 0.6642, 0.7482], ["O", 0.4574, 0.4939, 0.9618], ["O", 0.9876, 0.9895, 0.8688], ["O", 0.871, 0.86, 0.9181], ["O", 0.6084, 0.0803, 0.748], ["Al", 0.6883, 0.1443, 0.6695], ["Al", 0.3185, 0.424, 0.852], ["O", 0.0535, 0.7508, 0.8996], ["Al", 0.3739, 0.1231, 0.9225], ["O", 0.1579, 0.9581, 0.6873], ["O", 0.0129, 0.3103, 0.6972], ["O", 0.7256, 0.4871, 0.8785], ["O", 0.3973, 0.4629, 0.8168], ["Al", 0.6286, 0.9418, 0.7321], ["O", 0.9787, 0.7922, 0.7568], ["O", 0.324, 0.172, 0.6493], ["O", 0.2033, 0.8499, 0.9596], ["O", 0.9483, 0.0432, 0.8172], ["O", 0.2112, 0.0629, 0.9064], ["O", 0.7766, 0.8061, 0.807], ["O", 0.0414, 0.0211, 0.961], ["O", 0.6282, 0.2713, 0.65], ["O", 0.9178, 0.2982, 0.7594], ["Al", 0.6769, 0.6591, 0.7861], ["O", 0.8118, 0.3095, 0.9089], ["O", 0.4906, 0.7563, 0.9041], ["O", 0.0206, 0.9896, 0.65], ["O", 0.3451, 0.7018, 0.6474], ["O", 0.2275, 0.5687, 0.7985], ["O", 0.8471, 0.5208, 0.7399], ["O", 0.7335, 0.3006, 0.7911], ["Al", 0.83, 0.178, 0.9218], ["Sc", 0.2742, 0.6736, 0.7235], ["Al", 0.3378, 0.9067, 0.8461], ["Al", 0.6029, 0.1964, 0.7232], ["Al", 0.3351, 0.3548, 0.786], ["Al", 0.4912, 0.6587, 0.94], ["O", 0.397, 0.4325, 0.7503], ["O", 0.4747, 0.5201, 0.8725], ["Al", 0.7978, 0.9671, 0.7946], ["Al", 0.6103, 0.0889, 0.8328], ["O", 0.339, 0.8261, 0.6887], ["O", 0.1617, 0.3216, 0.9599], ["Sc", 0.0524, 0.8637, 0.9311], ["O", 0.5786, 0.3116, 0.7451], ["O", 0.9921, 0.3303, 0.8181], ["O", 0.4718, 0.7332, 0.8378], ["O", 0.5825, 0.6352, 0.7], ["Al", 0.1608, 0.8996, 0.757], ["Al", 0.5447, 0.7122, 0.8694], ["O", 0.8669, 0.7508, 0.696], ["Al", 0.7568, 0.7295, 0.9403], ["O", 0.0638, 0.491, 0.6464], ["O", 0.7144, 0.0178, 0.9044], ["Sc", 0.9692, 0.7107, 0.7989]]}, "structure_after_r2scan": {"lattice_angstrom": [[9.567, 5.524, 0.0], [-9.567, 5.524, 0.0], [0.0, 0.0, 46.049]], "sites_fractional": [["Ga", 0.0048, 0.4983, 0.6084], ["Ga", 0.1587, 0.8248, 0.6091], ["Ga", 0.9977, 0.9964, 0.6097], ["Ga", 0.1652, 0.324, 0.6091], ["Ga", 0.3339, 0.6668, 0.6085], ["Ga", 0.3289, 0.1634, 0.6087], ["Ga", 0.5028, 0.5027, 0.6095], ["Ga", 0.6617, 0.8288, 0.6116], ["Ga", 0.5018, 0.9986, 0.6081], ["Ga", 0.6615, 0.3258, 0.6107], ["Ga", 0.8313, 0.6679, 0.608], ["Ga", 0.8298, 0.1647, 0.6079], ["N", 0.167, 0.6652, 0.5941], ["N", 0.3302, 0.9952, 0.5969], ["N", 0.164, 0.1603, 0.5944], ["N", 0.331, 0.4958, 0.5966], ["N", 0.501, 0.8318, 0.5946], ["N", 0.4984, 0.332, 0.5962], ["N", 0.6647, 0.6671, 0.5944], ["N", 0.8298, 0.9961, 0.5969], ["N", 0.6658, 0.1663, 0.5941], ["N", 0.8319, 0.4961, 0.5977], ["N", 0.9992, 0.8328, 0.5942], ["N", 0.0, 0.3287, 0.5947], ["Ga", 0.1671, 0.6669, 0.5525], ["Ga", 0.3326, 0.999, 0.5535], ["Ga", 0.1661, 0.1657, 0.5526], ["Ga", 0.333, 0.4994, 0.5535], ["Ga", 0.5009, 0.8331, 0.5529], ["Ga", 0.5002, 0.3336, 0.5534], ["Ga", 0.6662, 0.6674, 0.5528], ["Ga", 0.8324, 0.9987, 0.5537], ["Ga", 0.6667, 0.1671, 0.5525], ["Ga", 0.8328, 0.4992, 0.5538], ["Ga", 0.0003, 0.8338, 0.5526], ["Ga", 0.0003, 0.3327, 0.5527], ["N", 0.0, 0.5, 0.539], ["N", 0.1667, 0.8333, 0.539], ["N", 0.0, 0.0, 0.539], ["N", 0.1667, 0.3333, 0.539], ["N", 0.3333, 0.6667, 0.539], ["N", 0.3333, 0.1667, 0.539], ["N", 0.5, 0.5, 0.539], ["N", 0.6667, 0.8333, 0.539], ["N", 0.5, 0.0, 0.539], ["N", 0.6667, 0.3333, 0.539], ["N", 0.8333, 0.6667, 0.539], ["N", 0.8333, 0.1667, 0.539], ["Ga", 0.0, 0.5, 0.4965], ["Ga", 0.1667, 0.8333, 0.4965], ["Ga", 0.0, 0.0, 0.4965], ["Ga", 0.1667, 0.3333, 0.4965], ["Ga", 0.3333, 0.6667, 0.4965], ["Ga", 0.3333, 0.1667, 0.4965], ["Ga", 0.5, 0.5, 0.4965], ["Ga", 0.6667, 0.8333, 0.4965], ["Ga", 0.5, 0.0, 0.4965], ["Ga", 0.6667, 0.3333, 0.4965], ["Ga", 0.8333, 0.6667, 0.4965], ["Ga", 0.8333, 0.1667, 0.4965], ["N", 0.1667, 0.6667, 0.4826], ["N", 0.3333, 1.0, 0.4826], ["N", 0.1667, 0.1667, 0.4826], ["N", 0.3333, 0.5, 0.4826], ["N", 0.5, 0.8333, 0.4826], ["N", 0.5, 0.3333, 0.4826], ["N", 0.6667, 0.6667, 0.4826], ["N", 0.8333, 1.0, 0.4826], ["N", 0.6667, 0.1667, 0.4826], ["N", 0.8333, 0.5, 0.4826], ["N", 0.0, 0.8333, 0.4826], ["N", 1.0, 0.3333, 0.4826], ["Ga", 0.1667, 0.6667, 0.4401], ["Ga", 0.3333, 1.0, 0.4401], ["Ga", 0.1667, 0.1667, 0.4401], ["Ga", 0.3333, 0.5, 0.4401], ["Ga", 0.5, 0.8333, 0.4401], ["Ga", 0.5, 0.3333, 0.4401], ["Ga", 0.6667, 0.6667, 0.4401], ["Ga", 0.8333, 1.0, 0.4401], ["Ga", 0.6667, 0.1667, 0.4401], ["Ga", 0.8333, 0.5, 0.4401], ["Ga", 0.0, 0.8333, 0.4401], ["Ga", 1.0, 0.3333, 0.4401], ["N", 0.0, 0.5, 0.4262], ["N", 0.1667, 0.8333, 0.4262], ["N", 0.0, 0.0, 0.4262], ["N", 0.1667, 0.3333, 0.4262], ["N", 0.3333, 0.6667, 0.4262], ["N", 0.3333, 0.1667, 0.4262], ["N", 0.5, 0.5, 0.4262], ["N", 0.6667, 0.8333, 0.4262], ["N", 0.5, 0.0, 0.4262], ["N", 0.6667, 0.3333, 0.4262], ["N", 0.8333, 0.6667, 0.4262], ["N", 0.8333, 0.1667, 0.4262], ["Ga", 0.0, 0.5, 0.3837], ["Ga", 0.1667, 0.8333, 0.3837], ["Ga", 0.0, 0.0, 0.3837], ["Ga", 0.1667, 0.3333, 0.3837], ["Ga", 0.3333, 0.6667, 0.3837], ["Ga", 0.3333, 0.1667, 0.3837], ["Ga", 0.5, 0.5, 0.3837], ["Ga", 0.6667, 0.8333, 0.3837], ["Ga", 0.5, 0.0, 0.3837], ["Ga", 0.6667, 0.3333, 0.3837], ["Ga", 0.8333, 0.6667, 0.3837], ["Ga", 0.8333, 0.1667, 0.3837], ["N", 0.1667, 0.6667, 0.3698], ["N", 0.3333, 1.0, 0.3698], ["N", 0.1667, 0.1667, 0.3698], ["N", 0.3333, 0.5, 0.3698], ["N", 0.5, 0.8333, 0.3698], ["N", 0.5, 0.3333, 0.3698], ["N", 0.6667, 0.6667, 0.3698], ["N", 0.8333, 1.0, 0.3698], ["N", 0.6667, 0.1667, 0.3698], ["N", 0.8333, 0.5, 0.3698], ["N", 0.0, 0.8333, 0.3698], ["N", 1.0, 0.3333, 0.3698], ["H", 0.3333, 1.0, 0.3476], ["H", 0.1667, 0.1667, 0.3476], ["H", 0.3333, 0.5, 0.3476], ["H", 0.5, 0.8333, 0.3476], ["H", 0.6667, 0.6667, 0.3476], ["H", 0.6667, 0.1667, 0.3476], ["H", 0.8333, 0.5, 0.3476], ["H", 0.0, 0.8333, 0.3476], ["H", 1.0, 0.3333, 0.3476], ["Ga", 0.0021, 0.5002, 0.0068], ["Ga", 0.1692, 0.8391, 0.9998], ["Ga", 0.0047, 0.0026, 0.0001], ["Ga", 0.172, 0.3364, 0.9985], ["Ga", 0.3376, 0.6713, 0.9988], ["Ga", 0.3345, 0.166, 0.9996], ["Ga", 0.4967, 0.5038, 0.0016], ["Ga", 0.6653, 0.8315, 0.9994], ["Ga", 0.5068, 0.0046, 0.0016], ["Ga", 0.6651, 0.3419, 0.9989], ["Ga", 0.838, 0.6701, 0.9988], ["Ga", 0.8334, 0.1682, 0.9985], ["N", 0.17, 0.6704, 0.0129], ["N", 0.3361, 0.0023, 0.0144], ["N", 0.1709, 0.1698, 0.0142], ["N", 0.3304, 0.5052, 0.0144], ["N", 0.5025, 0.8331, 0.0148], ["N", 0.4959, 0.3351, 0.0147], ["N", 0.6699, 0.6667, 0.0138], ["N", 0.8328, 0.0001, 0.0127], ["N", 0.6725, 0.1768, 0.0131], ["N", 0.8372, 0.5045, 0.0139], ["N", 0.0037, 0.8361, 0.0142], ["N", 0.0014, 0.3329, 0.0139], ["Ga", 0.1693, 0.6691, 0.0566], ["Ga", 0.3338, 0.0011, 0.0564], ["Ga", 0.168, 0.1672, 0.056], ["Ga", 0.3324, 0.5005, 0.0563], ["Ga", 0.5007, 0.8329, 0.0565], ["Ga", 0.4987, 0.333, 0.0564], ["Ga", 0.6673, 0.6668, 0.0561], ["Ga", 0.8329, 0.9994, 0.0556], ["Ga", 0.668, 0.1686, 0.0558], ["Ga", 0.8319, 0.5007, 0.0567], ["Ga", 0.0005, 0.834, 0.0562], ["Ga", 0.0003, 0.3312, 0.0566], ["N", 0.0, 0.5, 0.0703], ["N", 0.1667, 0.8333, 0.0703], ["N", 0.0, 0.0, 0.0703], ["N", 0.1667, 0.3333, 0.0703], ["N", 0.3333, 0.6667, 0.0703], ["N", 0.3333, 0.1667, 0.0703], ["N", 0.5, 0.5, 0.0703], ["N", 0.6667, 0.8333, 0.0703], ["N", 0.5, 0.0, 0.0703], ["N", 0.6667, 0.3333, 0.0703], ["N", 0.8333, 0.6667, 0.0703], ["N", 0.8333, 0.1667, 0.0703], ["Ga", 0.0, 0.5, 0.1128], ["Ga", 0.1667, 0.8333, 0.1128], ["Ga", 0.0, 0.0, 0.1128], ["Ga", 0.1667, 0.3333, 0.1128], ["Ga", 0.3333, 0.6667, 0.1128], ["Ga", 0.3333, 0.1667, 0.1128], ["Ga", 0.5, 0.5, 0.1128], ["Ga", 0.6667, 0.8333, 0.1128], ["Ga", 0.5, 0.0, 0.1128], ["Ga", 0.6667, 0.3333, 0.1128], ["Ga", 0.8333, 0.6667, 0.1128], ["Ga", 0.8333, 0.1667, 0.1128], ["N", 0.1667, 0.6667, 0.1267], ["N", 0.3333, 1.0, 0.1267], ["N", 0.1667, 0.1667, 0.1267], ["N", 0.3333, 0.5, 0.1267], ["N", 0.5, 0.8333, 0.1267], ["N", 0.5, 0.3333, 0.1267], ["N", 0.6667, 0.6667, 0.1267], ["N", 0.8333, 1.0, 0.1267], ["N", 0.6667, 0.1667, 0.1267], ["N", 0.8333, 0.5, 0.1267], ["N", 0.0, 0.8333, 0.1267], ["N", 1.0, 0.3333, 0.1267], ["Ga", 0.1667, 0.6667, 0.1692], ["Ga", 0.3333, 1.0, 0.1692], ["Ga", 0.1667, 0.1667, 0.1692], ["Ga", 0.3333, 0.5, 0.1692], ["Ga", 0.5, 0.8333, 0.1692], ["Ga", 0.5, 0.3333, 0.1692], ["Ga", 0.6667, 0.6667, 0.1692], ["Ga", 0.8333, 1.0, 0.1692], ["Ga", 0.6667, 0.1667, 0.1692], ["Ga", 0.8333, 0.5, 0.1692], ["Ga", 0.0, 0.8333, 0.1692], ["Ga", 1.0, 0.3333, 0.1692], ["N", 0.0, 0.5, 0.1831], ["N", 0.1667, 0.8333, 0.1831], ["N", 0.0, 0.0, 0.1831], ["N", 0.1667, 0.3333, 0.1831], ["N", 0.3333, 0.6667, 0.1831], ["N", 0.3333, 0.1667, 0.1831], ["N", 0.5, 0.5, 0.1831], ["N", 0.6667, 0.8333, 0.1831], ["N", 0.5, 0.0, 0.1831], ["N", 0.6667, 0.3333, 0.1831], ["N", 0.8333, 0.6667, 0.1831], ["N", 0.8333, 0.1667, 0.1831], ["Ga", 0.0, 0.5, 0.2256], ["Ga", 0.1667, 0.8333, 0.2256], ["Ga", 0.0, 0.0, 0.2256], ["Ga", 0.1667, 0.3333, 0.2256], ["Ga", 0.3333, 0.6667, 0.2256], ["Ga", 0.3333, 0.1667, 0.2256], ["Ga", 0.5, 0.5, 0.2256], ["Ga", 0.6667, 0.8333, 0.2256], ["Ga", 0.5, 0.0, 0.2256], ["Ga", 0.6667, 0.3333, 0.2256], ["Ga", 0.8333, 0.6667, 0.2256], ["Ga", 0.8333, 0.1667, 0.2256], ["N", 0.1667, 0.6667, 0.2395], ["N", 0.3333, 1.0, 0.2395], ["N", 0.1667, 0.1667, 0.2395], ["N", 0.3333, 0.5, 0.2395], ["N", 0.5, 0.8333, 0.2395], ["N", 0.5, 0.3333, 0.2395], ["N", 0.6667, 0.6667, 0.2395], ["N", 0.8333, 1.0, 0.2395], ["N", 0.6667, 0.1667, 0.2395], ["N", 0.8333, 0.5, 0.2395], ["N", 0.0, 0.8333, 0.2395], ["N", 1.0, 0.3333, 0.2395], ["H", 0.3333, 1.0, 0.2617], ["H", 0.1667, 0.1667, 0.2617], ["H", 0.3333, 0.5, 0.2617], ["H", 0.5, 0.8333, 0.2617], ["H", 0.6667, 0.6667, 0.2617], ["H", 0.6667, 0.1667, 0.2617], ["H", 0.8333, 0.5, 0.2617], ["H", 0.0, 0.8333, 0.2617], ["H", 1.0, 0.3333, 0.2617], ["O", 0.6025, 0.6067, 0.9198], ["O", 0.5089, 0.9872, 0.9634], ["O", 0.1593, 0.9115, 0.7948], ["O", 0.9435, 0.5061, 0.8564], ["O", 0.6291, 0.9861, 0.6943], ["O", 0.8375, 0.2006, 0.6481], ["O", 0.7613, 0.9963, 0.7584], ["Al", 0.4386, 0.4959, 0.6814], ["Al", 0.7878, 0.386, 0.8775], ["O", 0.7187, 0.2632, 0.8469], ["Al", 0.496, 0.3677, 0.9496], ["O", 0.6549, 0.4029, 0.9633], ["Al", 0.025, 0.1667, 0.9466], ["O", 0.7187, 0.8381, 0.8663], ["O", 0.1483, 0.4717, 0.7423], ["O", 0.6343, 0.8133, 0.6523], ["Al", 0.1574, 0.0851, 0.8701], ["O", 0.1022, 0.7661, 0.6477], ["O", 0.347, 0.218, 0.7895], ["Al", 0.1184, 0.5596, 0.8323], ["Al", 0.7436, 0.167, 0.7727], ["Al", 0.8642, 0.8769, 0.8417], ["Al", 0.4731, 0.2407, 0.6696], ["Al", 0.2847, 0.9505, 0.7073], ["O", 0.7396, 0.27, 0.7003], ["Sc", 0.9331, 0.4216, 0.7203], ["O", 0.4307, 0.0234, 0.8154], ["Al", 0.1744, 0.6686, 0.6652], ["O", 0.497, 0.9809, 0.8631], ["O", 0.7302, 0.5538, 0.7935], ["O", 0.5417, 0.0074, 0.6469], ["O", 0.4504, 0.1184, 0.6983], ["O", 0.4598, 0.3565, 0.6929], ["O", 0.0865, 0.5987, 0.6989], ["Al", 0.0568, 0.2254, 0.8221], ["Al", 0.0754, 0.4097, 0.7786], ["Al", 0.8413, 0.9738, 0.8942], ["Al", 0.8484, 0.3847, 0.8206], ["Al", 0.5249, 0.9421, 0.8987], ["O", 0.2635, 0.0544, 0.7384], ["O", 0.1862, 0.2419, 0.85], ["O", 0.8691, 0.7103, 0.9599], ["Sc", 0.3667, 0.2557, 0.7314], ["O", 0.9335, 0.7606, 0.8402], ["O", 0.9773, 0.5518, 0.8039], ["Al", 0.8431, 0.6884, 0.7311], ["Al", 0.0101, 0.6926, 0.8648], ["O", 0.2543, 0.0315, 0.8478], ["Al", 0.167, 0.3674, 0.7133], ["O", 0.4692, 0.3116, 0.912], ["O", 0.6403, 0.7809, 0.96], ["O", 0.1329, 0.2747, 0.6487], ["O", 0.4821, 0.7702, 0.7327], ["Al", 0.0099, 0.323, 0.6601], ["Al", 0.7097, 0.4264, 0.7674], ["Al", 0.5189, 0.6302, 0.7385], ["O", 0.1988, 0.4955, 0.8549], ["O", 0.5102, 0.6662, 0.7799], ["O", 0.3713, 0.1863, 0.9591], ["O", 0.1783, 0.7419, 0.8462], ["Al", 0.5682, 0.4769, 0.8931], ["O", 0.3969, 0.9766, 0.9158], ["O", 0.1901, 0.2231, 0.7053], ["O", 0.3013, 0.5132, 0.6955], ["Al", 0.2994, 0.0682, 0.8085], ["O", 0.2275, 0.8201, 0.7383], ["Al", 0.353, 0.8634, 0.9484], ["O", 0.9601, 0.1499, 0.911], ["O", 0.354, 0.6995, 0.9573], ["O", 0.1431, 0.293, 0.7877], ["Al", 0.3905, 0.6305, 0.808], ["O", 0.5334, 0.5347, 0.6488], ["Al", 0.6955, 0.7025, 0.6697], ["O", 0.8627, 0.1692, 0.959], ["O", 0.7008, 0.0636, 0.8068], ["Al", 0.9956, 0.8304, 0.6674], ["Al", 0.1581, 0.1252, 0.6711], ["Al", 0.4939, 0.8544, 0.6681], ["O", 0.8301, 0.7139, 0.6458], ["O", 0.6928, 0.6737, 0.7483], ["O", 0.4524, 0.4951, 0.9618], ["O", 0.9763, 0.994, 0.8689], ["O", 0.8605, 0.863, 0.918], ["O", 0.5998, 0.0839, 0.7476], ["Al", 0.6819, 0.1461, 0.6695], ["Al", 0.3059, 0.4285, 0.852], ["O", 0.0409, 0.7529, 0.8995], ["Al", 0.3625, 0.1249, 0.9223], ["O", 0.1506, 0.9598, 0.6875], ["O", 0.0047, 0.3132, 0.6972], ["O", 0.7102, 0.4867, 0.8777], ["O", 0.384, 0.4671, 0.8167], ["Al", 0.6223, 0.9464, 0.732], ["O", 0.9705, 0.7958, 0.7565], ["O", 0.318, 0.1733, 0.6493], ["O", 0.1935, 0.8498, 0.9595], ["O", 0.9357, 0.0481, 0.8174], ["O", 0.1998, 0.0665, 0.9064], ["O", 0.7656, 0.8101, 0.8071], ["O", 0.0318, 0.0224, 0.9608], ["O", 0.6219, 0.273, 0.65], ["O", 0.9078, 0.303, 0.759], ["Al", 0.6644, 0.6638, 0.7861], ["O", 0.8023, 0.3134, 0.9087], ["O", 0.4805, 0.7607, 0.9039], ["O", 0.0156, 0.9905, 0.6496], ["O", 0.3405, 0.7057, 0.6474], ["O", 0.2152, 0.5731, 0.798], ["O", 0.8349, 0.5242, 0.7394], ["O", 0.724, 0.3058, 0.7908], ["Al", 0.821, 0.1823, 0.922], ["Sc", 0.2656, 0.6761, 0.7238], ["Al", 0.3264, 0.9121, 0.8461], ["Al", 0.5943, 0.1998, 0.723], ["Al", 0.3249, 0.3597, 0.786], ["Al", 0.4828, 0.6613, 0.9398], ["O", 0.3881, 0.4367, 0.7501], ["O", 0.4625, 0.5242, 0.8724], ["Al", 0.7859, 0.9713, 0.7948], ["Al", 0.5987, 0.0939, 0.8325], ["O", 0.3321, 0.8281, 0.6888], ["O", 0.1561, 0.3221, 0.9599], ["Sc", 0.0421, 0.8654, 0.931], ["O", 0.5696, 0.3148, 0.7447], ["O", 0.9814, 0.3357, 0.8173], ["O", 0.4607, 0.7375, 0.8376], ["O", 0.5749, 0.6366, 0.6999], ["Al", 0.1525, 0.9033, 0.757], ["Al", 0.5334, 0.7162, 0.8692], ["O", 0.8589, 0.7557, 0.696], ["Al", 0.7475, 0.731, 0.94], ["O", 0.0598, 0.4931, 0.6465], ["O", 0.7042, 0.0219, 0.9046], ["Sc", 0.9568, 0.7168, 0.7988]]}, "definitions": "The barrier for holes is the channel's valence edge less the insulator's, and that for electrons is the insulator's conduction edge less the channel's. By our own rule, the glass's valence edge passes over one filled level for every 20 anions, which in oxides usually puts it 0.2 to 0.7 eV under the highest, and with nitrogen can put it further. Its conduction edge passes over up to as many empty levels that are spread over fewer than ten atoms.", "run_times": ["r²SCAN and HSE06 on the channel's crystal (4 atoms): 11 s on 16 vCPUs (Intel Xeon).", "melt, quench and vibrations of the glass with PET-MAD, 6 runs (125 atoms): 1,288 to 2,532 s each on 4 vCPUs (AMD EPYC, Intel Xeon).", "r²SCAN relaxation of the glass in the DFT code, 6 runs (125 atoms): 91 to 264 s each on 16 vCPUs (AMD EPYC).", "levels of the glass in the DFT code, once with HSE06 and twice with dielectric-dependent PBE0, 6 runs (125 atoms): 146 to 462 s each on 16 vCPUs (AMD EPYC, Intel Xeon).", "melt and quench of the insulator on the channel with PET-MAD, 10 runs (302 atoms): 1,386 to 2,720 s each on 16 vCPUs (AMD EPYC).", "r²SCAN relaxation of the stack in the DFT code, 10 runs (392 atoms): 270 to 1,560 s each on 16 vCPUs (AMD EPYC, Intel Xeon)."]}